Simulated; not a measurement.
{"material": "amorphous Si₅₁B₃₆Al₁₃ oxide", "nominal_atomic_percent": {"Al": 4.72, "B": 13.07, "O": 63.7, "Si": 18.51}, "how_its_cells_were_made": "The learned potential PET-MAD-S 1.6 cooled 6 melts of about 101 atoms (starting temperature 3800 to 4500 K) at 100 to 120 K/ps, with its pressure corrected to DFT's, to 45% of their starting temperature, and then to 300 K in a few ps. VASP, in r²SCAN+rVV10 without spin, then relaxed each glass's atoms and volume at 0 K. Springs kept the hot anions from pairing. So fast a quench leaves more disorder than a real glass has, and the composition may really crystallise or unmix.", "cell": "Number 5 of 6. One cell's values scatter about the glass's.", "atoms_in_the_cell": {"Al": 5, "B": 13, "O": 63, "Si": 18}, "structure": {"method": "A learned potential's quench, last relaxed in r²SCAN+rVV10 by our DFT code.", "cubic_cell_side_angstrom": 11.022, "positions_angstrom": {"Al": [[1.31, 9.08, 0.69], [3.98, 2.8, 6.67], [10.06, 8.51, 2.29], [2.81, 7.1, 5.28], [1.75, 3.02, 8.83]], "B": [[1.23, 4.95, 10.97], [2.52, 9.96, 6.14], [6.37, 2.01, 6.67], [9.64, 1.77, 9.43], [6.46, 0.27, 4.76], [10.17, 2.76, 0.55], [8.22, 9.71, 8.62], [3.29, 8.07, 2.8], [3.03, 3.44, 0.47], [1.73, 6.5, 1.84], [2.89, 0.2, 1.08], [3.8, 9.61, 10.33], [6.85, 7.95, 7.46]], "O": [[2.79, 2.53, 5.47], [5.62, 3.05, 6.24], [8.29, 3.2, 3.52], [1.99, 3.85, 10.51], [5.6, 8.18, 7.98], [1.31, 1.64, 3.55], [3.43, 7.09, 3.68], [7.97, 8.66, 7.78], [8.92, 3.15, 0.9], [0.34, 9.59, 1.96], [0.07, 2.81, 1.56], [10.12, 7.53, 3.75], [9.87, 1.49, 8.12], [4.04, 10.53, 9.41], [10.56, 2.37, 10.3], [10.25, 4.86, 4.25], [7.19, 10.53, 8.94], [2.44, 10.85, 5.08], [6.18, 10.32, 1.91], [8.26, 0.94, 2.11], [1.11, 5.98, 2.91], [7.49, 10.6, 4.17], [6.44, 2.82, 1.59], [6.58, 4.01, 10.26], [8.46, 1.48, 9.99], [7.99, 4.77, 5.62], [1.74, 0.88, 1.02], [10.42, 7.24, 1.05], [3.92, 0.59, 1.86], [0.56, 1.24, 6.09], [4.28, 8.35, 10.34], [9.51, 9.82, 9.08], [7.95, 5.15, 8.37], [3.49, 5.85, 6.24], [5.2, 0.23, 4.18], [10.98, 5.12, 10.61], [0.5, 3.38, 7.71], [3.95, 9.24, 2.8], [2.37, 10.39, 7.44], [6.74, 0.93, 5.9], [2.16, 1.4, 9.17], [0.85, 8.94, 10.06], [9.95, 7.25, 9.47], [1.96, 5.79, 0.71], [2.91, 9.98, 0.39], [2.31, 7.79, 1.76], [6.91, 2.02, 7.95], [8.45, 5.75, 10.92], [0.92, 6.64, 5.42], [9.63, 2.84, 5.83], [9.82, 6.14, 6.84], [4.19, 1.31, 7.55], [6.22, 6.57, 9.9], [8.56, 9.29, 2.09], [2.62, 3.2, 1.73], [1.39, 5.99, 7.89], [7.09, 6.89, 6.65], [3.12, 3.9, 7.95], [4.26, 3.32, 0.02], [2.75, 8.65, 5.92], [5.94, 1.46, 10.35], [0.16, 8.29, 7.52], [3.81, 6.3, 8.84]], "Si": [[4.98, 7.36, 9.23], [4.84, 10.58, 2.74], [2.97, 5.54, 7.7], [10.66, 2.26, 6.93], [5.83, 2.88, 0.09], [11.0, 6.26, 4.05], [7.08, 1.1, 9.24], [9.04, 3.9, 4.77], [8.22, 5.75, 6.88], [9.92, 6.38, 10.83], [1.42, 2.12, 2.05], [7.98, 2.53, 2.07], [0.27, 6.76, 7.0], [7.69, 10.51, 2.55], [7.3, 5.37, 9.84], [10.67, 8.65, 9.04], [3.16, 0.43, 8.37], [1.82, 1.33, 5.07]]}}, "density": {"method": "The volume that VASP's r²SCAN+rVV10 gave after the learned potential's quench.", "known_error": "It was 4% from the measured density (root mean square) in 45 oxide glasses and dense films.", "g_per_cm3": 2.22}, "thermal_conductivity": {"method": "Calculated by the harmonic theory of Allen and Feldman, in r²SCAN+rVV10 without spin, by our plane-wave PAW DFT code. That relaxed the cell's atoms again at its volume, to 0.003 eV/Å, and found its force constants by perturbation theory, at 500 eV and Γ. They were interpolated to 4×4×4 wavevectors, with the long-ranged forces of the Born charges. A mode's diffusivity sums its couplings to the others by the heat flux, and we gave that sum's delta function a Gaussian's standard deviation of 1.7 meV, which is four spacings of the lower half of the modes. The modes have Bose–Einstein statistics, and the structure is frozen at every temperature. Anharmonicity, the long free paths of sound waves, any electrons' heat and a film's interfaces are left out.", "known_error": "It usually reads low, and it failed its check on films. For about 55 bulk oxide glasses at room temperature, it gave a median 0.8 of the measured value, and 0.65 to 1.1 for eight in ten. About a quarter of those were measured as diffusivities, which we multiplied by our own heat capacities. For 19 oxide and nitride films the median was 0.8 too, but that range was 0.5 to 1.6, and it predicted the changes between one laboratory's films no better than assuming none. In–Zn and In–Ga–Zn oxides read 0.45 to 0.75, and no oxide of Hf or Zr could be checked. Other temperatures are nearly unchecked, and the cold values can be much lower still, as Si₃N₄'s was at 100 K.", "at_300_k_w_per_m_k": 0.844, "along_x_y_and_z_at_300_k_w_per_m_k": [0.806, 0.788, 0.939], "by_temperature_w_per_m_k": {"100 K": 0.406, "150 K": 0.57, "200 K": 0.688, "250 K": 0.776, "300 K": 0.844, "400 K": 0.94, "500 K": 1.0, "600 K": 1.04}}, "dielectric_response": {"method": "Perturbation theory in r²SCAN+rVV10 by our DFT code, on a shifted 2×2×2 mesh, with the ions' part from the harmonic modes at Γ. One soft mode can dominate that part in a cell.", "known_error": "These weren't themselves checked against measurements. In 356 oxide cells both constants were a median 2% above those of a method in VASP, whose static constant erred by about 25% against measured oxides. That one was 1.6 to 1.8 times too high for five of nine films with much La or Zr, and only 0.4 to 0.6 of the four highest measured constants, those of Nb₂O₅, SrTa₂O₆, LaLuO₃ and a bismuth borate.", "electronic_dielectric_constant": 2.23, "static_dielectric_constant": 4.25, "mean_born_charges_e": {"Al": 2.63, "B": 2.24, "O": -1.6, "Si": 3.26}}, "run_times": ["r²SCAN+rVV10 relaxation, perturbation theory with a field and Allen–Feldman sums in our DFT code (99 atoms): 392 s on 16 vCPUs (AMD EPYC)."]}